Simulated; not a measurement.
{"formula": "CdS", "space_group": "F-43m", "property": "Seebeck coefficient against doping and temperature", "of": {"carriers": "holes"}, "method": {"name": "Boltzmann equation at a constant relaxation time, on r²SCAN's bands with spin–orbit coupling", "program": "The DFT code and BoltzTraP2 26.3.1", "known_error": "In our only tests with gaps over 1 eV in r²SCAN, on three oxides and TiCoSb, whose gaps reach 2.2 eV, it fell short of all 14 measured coefficients, typically by a third."}, "notes": ["BoltzTraP2 interpolated the bands from 106 k-points that symmetry leaves distinct, and misses further points near the edges by about 1 meV.", "Each mass is that of one parabolic band with as many holes and the same conductivity or Seebeck coefficient.", "While one sign of carrier conducts, the coefficient depends on how the relaxation time changes with energy, and not on its length. The second set of values has scattering in proportion to the density of states, which in doped crystals missed measurements by more, nearly always falling short, and sometimes had the wrong sign.", "Doping only moves the Fermi level in the static crystal's bands, which is crude at 10²¹ per cm³. Phonon drag and polarons are left out, and whether the crystal can be so doped or so heated isn't calculated.", "The remaining notes are on the crystal's structure and ground state.", "The gap in r²SCAN is typically 20 to 30% too narrow, by our tests."], "caution": "Some of these results are doubtful; see the notes after them.", "values": {"net_doping_per_cm3": [1e+18, 1e+19, 1e+20, 1e+21], "seebeck_coefficient_microvolt_per_K": {"300 K": [598, 401, 215, 71], "600 K": [696, 498, 302, 127], "900 K": [750, 552, 355, 170]}, "seebeck_coefficient_with_scattering_by_density_of_states_microvolt_per_K": {"300 K": [522, 327, 158, 47], "600 K": [635, 438, 247, 89], "900 K": [688, 495, 300, 124]}, "conductivity_over_relaxation_time_1e18_per_ohm_m_s": {"300 K": [0.029, 0.29, 2.9, 30], "600 K": [0.03, 0.3, 3.0, 30], "900 K": [0.029, 0.29, 2.9, 29]}, "undoped_seebeck_coefficient_microvolt_per_K": {"900 K": -544}, "undoped_seebeck_coefficient_with_scattering_by_density_of_states_microvolt_per_K": {"900 K": -829}, "undoped_conductivity_over_relaxation_time_1e18_per_ohm_m_s": {"900 K": 0.00057}, "undoped_carriers_of_each_sign_per_cm3": {"900 K": 3300000000000000.0}, "fermi_level_below_the_valence_band_top_eV": {"300 K": [-0.11, -0.05, 0.02, 0.16], "600 K": [-0.28, -0.16, -0.03, 0.15], "900 K": [-0.47, -0.29, -0.11, 0.12]}, "conductivity_mass_in_electron_masses": {"300 K": [0.97, 0.97, 0.96, 0.94], "600 K": [0.95, 0.95, 0.95, 0.95], "900 K": [0.96, 0.96, 0.96, 0.97]}, "seebeck_mass_in_electron_masses": {"300 K": [2.3, 2.3, 2.4, 2.4], "600 K": [2.4, 2.4, 2.4, 2.4], "900 K": [2.4, 2.4, 2.4, 2.5]}, "highest_power_factor_over_relaxation_time_1e10_W_per_m_K2_s": {"300 K": 17, "600 K": 48, "900 K": 85}, "doping_at_that_power_factor_per_cm3": {"300 K": 4e+20, "600 K": 1e+21, "900 K": 1e+21}, "seebeck_coefficient_at_that_power_factor_microvolt_per_K": {"300 K": 122, "600 K": 130, "900 K": 170}, "gap_of_these_bands_eV": 1.53}, "structure": {"cell": {"a": 5.878}, "sites": [["Cd", "4a", 0, 0, 0], ["S", "4c", 0.25, 0.25, 0.25]], "relaxed_in": "r²SCAN", "starting_structure": "a measured one from the Crystallography Open Database"}, "ground_state": {"method": "r²SCAN", "program": "dft", "energy_above_hull_meV_per_atom": 0, "magnetic_order": "none"}, "notes_on_the_results": {"notes": ["The bands have a gap of 1.53 eV, against a gap of 1.54 eV without spin–orbit coupling.", "Within 0.3 eV of their top, the valence bands have maxima at Γ (one valley, shared by 2 bands) and at Γ (one valley, 0.04 eV lower).", "The undoped values hang on the gap, and the coefficient above all on the assumption that electrons and holes have the same relaxation time. At 900 K they hold only for a perfect crystal, since a real one's defects can outnumber so few carriers. At 900 K the coefficient can be tens of μV/K off, since the sums count no state over 18 kT from the Fermi level. At 300 and 600 K the gap is too wide for the sums to give them.", "The highest power factor is sought among the dopings of 10¹⁷ to 10²¹ per cm³ that give the coefficient the carriers' own sign, and leave the Fermi level within 0.5 eV of the gap. At 900 K it is still rising at one of those limits."]}, "run_times": {"this_property": ["r²SCAN+SOC single point with band energies, 4 runs (2 atoms, 6×6×6 k-mesh): from 4 s (bands at 35 k-points) to 5 s (bands at 6 k-points) on 4 vCPUs (AMD EPYC), summing to 19 s.", "BoltzTraP2, band interpolation and Boltzmann transport (2 atoms, 8 bands, 106 irreducible k-points): 18 s on 4 vCPUs (AMD EPYC).", "BoltzTraP2, band interpolation and search for valleys (2 atoms, 8 bands, 106 irreducible k-points): 26 s on 4 vCPUs (AMD EPYC).", "Together these used 4.2 vCPU-minutes."]}}